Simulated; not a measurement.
{"formula": "Tl2Cu2SnS4", "space_group": "Ibam", "property": "relaxed structure and ground state", "method": {"name": "PBEsol", "program": "dft", "in_general": "The crystal is relaxed with density functional theory in a plane-wave PAW code, using PBEsol, a GGA functional, with spin. DFT starts from a learned potential's guess (PET-MAD or PET-OMat) where that lies near the starting structure, and from the starting structure too where the guess goes far. A few collinear magnetic orders are tried wherever a moment survives, and the relaxation keeps the starting symmetry unless such an order lowers it. All this is at 0 K, for perfectly ordered crystals, without zero-point energy, spin–orbit coupling, a Hubbard U or long-range dispersion forces."}, "values": {"volume_Å3_per_atom": 21.92, "density_g_per_cm3": 6.59, "formation_energy_eV_per_atom": -0.314, "band_gap_eV": 0.0, "magnetic_order": "none"}, "structure": {"cell": {"a": 5.196, "b": 11.339, "c": 13.391}, "sites": [["Tl", "8j", 0.2403, 0.3784, 0], ["Cu", "8g", 0, 0.2707, 0.25], ["Sn", "4a", 0, 0, 0.25], ["S", "16k", 0.2377, 0.1322, 0.1419]], "relaxed_in": "PBEsol", "starting_structure": "a measured one from the Crystallography Open Database", "before_relaxation": {"space_group": "Ibam", "cell": {"a": 5.379, "b": 11.268, "c": 13.413}, "sites": [["Tl", "8j", 0.2345, 0.3784, 0], ["Cu", "8g", 0, 0.2809, 0.25], ["Sn", "4a", 0, 0, 0.25], ["S", "16k", 0.2309, 0.1283, 0.1415]]}}, "measured": ["Measured at 175 K: a = 5.379 Å, b = 11.268 Å and c = 13.413 Å (McGuire et al., Chemistry of Materials, 2005; COD 4000522). The relaxed volume is 3.0% smaller. In the measured cell, the relaxed fractional coordinates put every atom within 0.12 Å of its measured place."], "notes_on_the_results": {"notes": ["Relaxed Tl₂Cu₂SnS₄: space group Ibam, 18 atoms in the primitive cell, 21.92 Å³ per atom, 6.59 g/cm³", "Neighbours: Tl has 8 S at 3.21 to 3.45 Å and 1 Tl at 3.72 Å [TlS₈ cube]. Cu has 4 S (2 at 2.27 and 2 at 2.47 Å) and 2 Cu at 2.64 Å [CuS₄ tetrahedron, angles 101 to 122°]. Sn has 4 S at 2.42 Å [SnS₄ tetrahedron, angles 104 to 119°]. S has 2 Cu at 2.27 and 2.47 Å, 1 Sn at 2.42 Å and 4 Tl at 3.21 to 3.45 Å. The shortest Cu–Sn distance is 3.07 Å, Tl–Cu 3.78 Å and Tl–Sn 3.86 Å.", "Formation energy: −0.314 eV per atom, from hcp Tl (space group P6_3/mmc), fcc Cu (space group Fm-3m), white Sn (space group I4_1/amd; PBEsol puts this form 26 meV per atom lower than grey Sn) and orthorhombic S₈ (space group Fddd).", "Magnetism: no moments. No lower state came from starting with parallel spins.", "Band gap (PBEsol): none, as the valence and conduction bands overlap, by at least 0.07 eV. The density of states at the Fermi level, averaged over about 0.1 eV, is 0.02 per eV per atom."]}, "run_times": {"this_calculation": ["PBEsol single point, 4 runs (18 atoms): from 16 s (81 k-points, light settings) to 25 s (81 k-points, spin-polarised, light settings) on 4 vCPUs (Intel Xeon), summing to 90 s.", "PBEsol relaxation, 3 runs (18 atoms): from 9 s (72 k-points, 7 steps) to 11 s (135 k-points, 6 steps) on 16 vCPUs (AMD EPYC), summing to 30 s.", "PBEsol single point with band energies (18 atoms, 135 k-points, bands at 114 k-points): 14 s on 16 vCPUs (AMD EPYC).", "PBEsol single point with band energies, 2 runs (18 atoms, 135 k-points): 28 s (bands at 11 k-points) and 29 s (bands at 10 k-points) on 4 vCPUs (Intel Xeon).", "Together these used 22 vCPU-minutes."]}}